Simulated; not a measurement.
{"formula": "LaMgAu2Ga2", "space_group": "P-3m1", "property": "electric field gradients and quadrupole couplings", "method": {"name": "r²SCAN", "program": "dft", "known_error": "These runs use's own PAW data, which differ from the ground state's."}, "notes": ["The gradients are for atoms at rest. Vzz is the tensor's principal value of largest size. A coupling is the size of eQVzz/h, for the isotope's tabulated quadrupole moment Q (Stone, IAEA, INDC(NDS)-0833, 2021).", "Spin–orbit coupling is left out, which can move the gradients at and beside Au. In our tests it moved some heavy elements' by next to nothing, and Bi's in Bi₂Se₃ by over half."], "caution": "Some of these results are doubtful; see the notes after them.", "structure": {"cell": {"a": 4.454, "c": 7.251}, "sites": [["La", "1a", 0, 0, 0], ["Mg", "1b", 0, 0, 0.5], ["Au", "2d", "1/3", "2/3", 0.307], ["Ga", "2d", "1/3", "2/3", 0.7109]], "relaxed_in": "r²SCAN", "starting_structure": "a calculated one from the Alexandria database"}, "values": {"sites": {"La": {"Vzz_1e21_V_per_m2": -3.5, "asymmetry": 0.0, "isotope": "139La", "quadrupole_coupling_size_MHz": 17.4, "highest_NQR_line_MHz": 3.73}, "Mg": {"Vzz_1e21_V_per_m2": 0.3, "asymmetry": 0.0, "isotope": "25Mg", "quadrupole_coupling_size_MHz": 1.42, "highest_NQR_line_MHz": 0.427}, "Au": {"Vzz_1e21_V_per_m2": 14.6, "asymmetry": 0.0, "Vzz_axis": "along c", "isotope": "197Au", "quadrupole_coupling_size_MHz": 193, "highest_NQR_line_MHz": 96.5}, "Ga": {"Vzz_1e21_V_per_m2": 6.45, "asymmetry": 0.0, "isotope": "69Ga", "quadrupole_coupling_size_MHz": 26.7, "highest_NQR_line_MHz": 13.3}}}, "ground_state": {"method": "r²SCAN", "program": "dft", "energy_above_hull_meV_per_atom": 24, "magnetic_order": "none"}, "notes_on_the_results": {"notes": ["By Löwdin's projections in the DFT code, Au's d orbitals hold 9.60 electrons, and dxy + dx²−y² − (dxz + dyz)/2 − dz² is −0.04, with z along the axis of Vzz. These counts move charge from anions to cations, so they compare only between sites with like neighbours, and to about 0.03 electron. A positive imbalance makes Vzz more positive, but uneven p orbitals, which aren't counted, often outweigh it.", "The gradient at Au is less sure than the known error says. Those of linear gold(I) were 11 to 38% too small, and those of square-planar gold(III) up to 1.9 mm/s off, most of all where the measured one is near zero.", "At La, Mg and Ga, a coarser mesh of k-points may change the gradient by up to a quarter, or by 0.04 × 10²¹ V/m² where it is small."]}, "run_times": {"this_property": ["r²SCAN single point with electric field gradients (6 atoms, 3,600 k-points): 63 s on 4 vCPUs (Intel Xeon).", "r²SCAN single point with electric field gradients on a coarser k-mesh as a check (6 atoms, 1,764 k-points): 24 s on 4 vCPUs (Intel Xeon).", "r²SCAN single point (6 atoms, 847 k-points): 17 s on 4 vCPUs (AMD EPYC).", "Together these used 6.9 vCPU-minutes."]}}